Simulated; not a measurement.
{"formula": "MgAg2Ga5", "space_group": "Pbam", "property": "orbital make-up of the electronic states", "method": {"name": "r²SCAN, with Löwdin's projections of the states", "program": "our DFT code", "known_error": "In our tests on 61 crystals, our DFT code and VASP agreed within 0.05 eV on a centre and 1 point on a share nine times in ten, but another choice of orbitals often changes a share by 10 to 60% of itself, and typically moves a centre by 0.1 eV, or by 0.3 for an early metal's d and 0.7 for a metal's p."}, "notes": ["Our DFT code projects the states on free atoms' orbitals, made orthogonal by Löwdin's method, and our own script averages over energy, so counts and shares are approximate.", "A shell's centre is the mean energy of the middle 80% of its filled states, over all its element's atoms, and its marks are the means around their 10% and 90% points. Its count includes its share of the bonds, so a formally empty shell has one too.", "Energies are from the Fermi level, and states are counted down to −12 eV, or −17 for Ga 4s and Ga 4p. A shell may have gaps between its marks, so its centre is a mean and needn't be a level. Weight in a distant band can pull a mark far out, and the centre too.", "Densities of states are of both spins, and are converged to about 5%, except beside narrow peaks and in dips. Those at the Fermi level are averaged over about 0.1 eV, so beside a steep edge they take in its tail.", "The rest of the states lies in shells that aren't named, such as most elements' outer s, or in no orbital, as between the atoms. Most metals' empty p shells aren't projected on, so their neighbours' counts and shares take in part of that weight."], "structure": {"cell": {"a": 5.441, "b": 13.222, "c": 3.957}, "sites": [["Mg", "2a", 0, 0, 0], ["Ag", "4h", 0.2394, 0.1263, 0.5], ["Ga", "2c", 0, 0.5, 0], ["Ga", "4g", 0.0003, 0.2472, 0], ["Ga", "4h", 0.2357, 0.3738, 0.5]], "relaxed_in": "r²SCAN", "starting_structure": "a calculated one from the Alexandria database"}, "values": {"filled_shells": {"Ag 4d": {"electrons_per_atom": 9.8, "centre_eV": -5.44, "lower_mark_eV": -6.3, "upper_mark_eV": -4.1}, "Ga 4s": {"electrons_per_atom": 1.3, "centre_eV": -5.85, "lower_mark_eV": -9.7, "upper_mark_eV": -1.2}, "Ga 4p": {"electrons_per_atom": 2.2, "centre_eV": -3.86, "lower_mark_eV": -8.4, "upper_mark_eV": -0.7}}, "states_at_the_fermi_level_per_eV_per_atom": 0.31, "mean_states_per_eV_per_atom_in_ranges_from_the_fermi_level": {"−1.5 to 0 eV": 0.33, "−0.3 to 0 eV": 0.34, "0 to 0.3 eV": 0.3, "0 to 1.5 eV": 0.33}, "shares_at_the_fermi_level_percent": {"Ga 4p": 60, "Ga 4s": 23, "Ag 4d": 5, "the rest": 12}, "states_at_the_fermi_level_per_eV_per_atom_of_its_element": {"Ag 4d": 0.064, "Ga 4s": 0.12, "Ga 4p": 0.3}}, "ground_state": {"method": "r²SCAN", "program": "our DFT code", "energy_above_hull_meV_per_atom": 108, "magnetic_order": "none"}, "notes_on_the_results": {"notes": ["Within 1.5 eV of the Fermi level the density of states, per eV and atom and averaged over about 0.1 eV, is highest (0.36) at −0.25 eV. Within 1.5 eV of the Fermi level it is lowest (0.29) at +0.10 eV."]}, "run_times": {"this_property": ["Our DFT code, r²SCAN single point with density of states (16 atoms, 189 k-points, 1,020-point k-mesh for the density of states): 32 s on 16 vCPUs (AMD EPYC)."]}}